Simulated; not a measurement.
{"conductor": "Al (fcc)", "boundary": "Σ5 (001) twist boundary", "disorientation_deg": 36.9, "guest": "Si", "series": ["The resistance that guests add to the Σ5 (001) twist boundary of Al (fcc)", "The resistance that Si adds to conductors' grain boundaries"], "method": "Landauer transmission at zero bias between two semi-infinite perfect crystals, from plane-wave PAW DFT in our DFT code, in r²SCAN, PBEsol and LAK (the meta-GGA of Lebeda, Aschebrock and Kümmel), all on one structure. The junction's potential comes from a slab of 140 atoms, with about 15 Å or more of each crystal, k-points that span 38 Å or more, a Gaussian smearing of 0.1 eV and no search for lower electronic states. Each crystal's potential comes from a bulk run of its own. The plane waves fade out smoothly around 300 eV in r²SCAN, 300 eV in PBEsol and 570 eV in LAK. The conductance per area, G, is averaged over the electrons' energies at 300 K, with the atoms at rest, and is summed over 1,129 inequivalent k-points in r²SCAN, which the program refined. With G₁ and G₂ the perfect crystals' ballistic conductances, the specific resistance is 1/G − (1/G₁ + 1/G₂)/2, a formula that takes the arriving electrons' directions to be randomised. 1 fΩ m² is 10⁻¹⁵ Ω m². Those sizes and methods are of the cell with 2.51 guests per nm². The clean boundary has the same cutoffs, in its own repeat.", "structure_found_by": "The clean boundary is flat, ordered and at 0 K. 1,815 trials on interatomic potentials, ranked by the learned potential PET-MAD, proposed its forms. r²SCAN relaxed the best in a periodic bicrystal, whose boundaries are about 15 Å apart, and this is the lowest that ended soundly, or the simplest that ties with it. It was then set between two perfect crystals at r²SCAN's lattice, which were held at the offset of that bicrystal's grains, and r²SCAN relaxed the 24 Å between them again, in a slab with about 7 Å or more of each. At 1.25 guests per nm², a learned potential proposed the guest's sites, r²SCAN relaxed 11 of them, and the lowest sound one was taken. Each denser cell starts from that site in a smaller repeat, with no new search, so it needn't be the lowest form at its coverage, and whether it would form wasn't calculated. Every cell was relaxed as a bicrystal with guests at one of its two boundaries, whose grains could part and slide, and then between perfect crystals as the clean one was. The guests are an ordered array, and not a random one. The dilute guest had no moment over 0.1 μB, so no cell has spin.", "tests": "On 15 ordered grain boundaries in 11 conductors, 25 Å of each crystal in the slab changed the resistance by at most 0.5%. Relaxing a region about 10 Å thicker around each of those boundaries changed its resistance by at most 2%. As a second code, SIESTA with TBtrans repeated 200 of our smaller ordered boundaries in PBEsol, on the same structures and by the same formula. Of those, 95 had a guest, and 183 were drawn at random. It gave no result on 2 more. Our DFT code's whole resistance differed from SIESTA's by a median 1.3%, and by at most 20%. In seven null tests, in which the guest was the host's own atom in a shaken supercell, the resistance came within 1.5% of the clean boundary's, and our margin for a real change is twice that. Without the refined run, what the guests add in the main method moved by a median 0.2% of the clean boundary's resistance, and by at most 3%, in 51 cells of 19 cases. A null test at copper's coherent twin was then 3.6% off, so without that run the margin is 7% at a boundary that reflects under a tenth.", "lab_check": "We found no usable measurement of what a known amount of an impurity adds to a boundary's resistance. On elemental metals' clean boundaries this method missed its lab check, as in earlier studies, since real polycrystals resisted up to several times as much.", "the_dilute_site": {"about": "In r²SCAN, PBEsol and RPBE, on r²SCAN's structures, scaled to each method's lattice, at a fixed length and at 0 K. A negative energy favours the boundary over the guest's lowest site in the bulk. In 20 tests, twice the area moved such an energy by about 0.04 eV on average (3 to 6% of the mean size), and by 0.2 eV at most. The lab check above isn't of these energies.", "sort": "in place of Al", "distance_from_the_boundary's_plane_A": 1.31, "segregation_energy_eV": {"r²SCAN": -0.28, "PBEsol": -0.2, "RPBE": -0.2}}, "by_coverage": [{"guests_per_nm2": 1.25, "guests'_spacing_along_their_rows_and_between_those_A": [8.9, 9.0], "doubts": ["Some of these results are doubtful; see the notes after them."], "results": {"r²SCAN": {"specific_resistance_fOhm_m2": 0.293, "conductance_per_fOhm_m2": 1.025, "perfect_crystal's_ballistic_conductance_per_fOhm_m2": 1.47, "percent_of_channels_reflected": 30.0, "percent_that_must_reflect_for_want_of_a_channel_at_the_same_wavevector_of_this_cell": 5.0, "program's_estimate_of_the_k_sum's_error_in_the_conductance_percent": 0.7}, "PBEsol": {"specific_resistance_fOhm_m2": 0.231, "conductance_per_fOhm_m2": 1.136, "perfect_crystal's_ballistic_conductance_per_fOhm_m2": 1.54, "percent_of_channels_reflected": 26.3, "percent_that_must_reflect_for_want_of_a_channel_at_the_same_wavevector_of_this_cell": 5.0, "program's_estimate_of_the_k_sum's_error_in_the_conductance_percent": 0.6}, "LAK": {"specific_resistance_fOhm_m2": 0.314, "conductance_per_fOhm_m2": 0.9913, "perfect_crystal's_ballistic_conductance_per_fOhm_m2": 1.44, "percent_of_channels_reflected": 31.1, "percent_that_must_reflect_for_want_of_a_channel_at_the_same_wavevector_of_this_cell": 5.0, "program's_estimate_of_the_k_sum's_error_in_the_conductance_percent": 0.7}}, "clean_boundary's_specific_resistance_fOhm_m2": {"r²SCAN": 0.282, "PBEsol": 0.222, "LAK": 0.302}, "added_resistance_fOhm_m2": {"r²SCAN": 0.011, "PBEsol": 0.009, "LAK": 0.011}, "added_as_percent_of_the_clean": {"r²SCAN": 4, "PBEsol": 4, "LAK": 4}, "agreement": "All 3 methods with a value have it raise the resistance, by 4%.", "in_r²SCAN": {"guest's_neighbours_within_1.25_times_its_shortest_bonds_A": {"Al": [2.57, 2.7, 2.72, 2.73, 2.73, 2.75, 2.76, 2.79, 2.87, 2.93]}, "widening_over_the_clean_boundary_A": -0.03, "grains'_slide_from_the_start_A": 0.16, "largest_change_in_a_distance_under_3.5_A_from_the_start_A": 1.21, "guest's_Bader_charge_e": "left out, as the program doubted its basins"}, "notes_on_the_results": {"doubts": ["From its start at the searched site the grains slid by 0.2 Å, and neighbours' distances changed by up to 1.2 Å. So the boundary has changed its form, and the added resistance includes that.", "In r²SCAN and PBEsol and LAK this cell or the clean one lacks the second, refined self-consistent run, so their difference is less sure."]}}, {"guests_per_nm2": 2.51, "guests'_spacing_along_their_rows_and_between_those_A": [6.3, 6.3], "doubts": ["Some of these results are doubtful; see the notes after them."], "results": {"r²SCAN": {"specific_resistance_fOhm_m2": 0.295, "conductance_per_fOhm_m2": 1.023, "perfect_crystal's_ballistic_conductance_per_fOhm_m2": 1.46, "percent_of_channels_reflected": 30.2, "percent_that_must_reflect_for_want_of_a_channel_at_the_same_wavevector_of_this_cell": 6.0, "program's_estimate_of_the_k_sum's_error_in_the_conductance_percent": 0.6}, "PBEsol": {"specific_resistance_fOhm_m2": 0.234, "conductance_per_fOhm_m2": 1.133, "perfect_crystal's_ballistic_conductance_per_fOhm_m2": 1.54, "percent_of_channels_reflected": 26.5, "percent_that_must_reflect_for_want_of_a_channel_at_the_same_wavevector_of_this_cell": 5.0, "program's_estimate_of_the_k_sum's_error_in_the_conductance_percent": 0.5}, "LAK": {"specific_resistance_fOhm_m2": 0.316, "conductance_per_fOhm_m2": 0.9889, "perfect_crystal's_ballistic_conductance_per_fOhm_m2": 1.44, "percent_of_channels_reflected": 31.2, "percent_that_must_reflect_for_want_of_a_channel_at_the_same_wavevector_of_this_cell": 6.0, "program's_estimate_of_the_k_sum's_error_in_the_conductance_percent": 0.7}}, "clean_boundary's_specific_resistance_fOhm_m2": {"r²SCAN": 0.282, "PBEsol": 0.222, "LAK": 0.302}, "added_resistance_fOhm_m2": {"r²SCAN": 0.013, "PBEsol": 0.012, "LAK": 0.013}, "added_as_percent_of_the_clean": {"r²SCAN": 5, "PBEsol": 5, "LAK": 4}, "agreement": "All 3 methods with a value have it raise the resistance, by 4% to 5%.", "in_r²SCAN": {"guest's_neighbours_within_1.25_times_its_shortest_bonds_A": {"Al": [2.55, 2.7, 2.71, 2.72, 2.72, 2.74, 2.75, 2.8, 2.85, 3.0]}, "widening_over_the_clean_boundary_A": -0.06, "grains'_slide_from_the_start_A": 0.07, "largest_change_in_a_distance_under_3.5_A_from_the_start_A": 1.23, "guest's_Bader_charge_e": "left out, as the program doubted its basins"}, "notes_on_the_results": {"doubts": ["From its start at the searched site the grains slid by 0.1 Å, and neighbours' distances changed by up to 1.2 Å. So the boundary has changed its form, and the added resistance includes that.", "In r²SCAN and PBEsol and LAK this cell or the clean one lacks the second, refined self-consistent run, so their difference is less sure."]}}], "the_boundary": {"about": "In r²SCAN, for the clean boundary in the periodic bicrystal. A bond joins atoms within 3.41 Å. An atom is disturbed if its neighbours lie, as a root mean square, over a tenth of the shortest bond from their places in either grain.", "lattice_constants_A": [3.995, 3.995, 3.995], "energy_J_m2": 0.483, "excess_volume_A3_per_A2": 0.28, "repeat's_area_A2": 39.9, "the_boundary's_plane_is": "no mirror or glide plane", "disturbed_atoms_per_nm2": 25.1, "net_bonds_missing_per_nm2": 20.1, "shortest_distances_A": {"bicrystal": {"Al–Al": 2.61}, "bulk": {"Al–Al": 2.82}}}, "structure_at_2.51_guests_per_nm2": {"guest's_place_among_the_atoms_between_counted_from_0": 34, "repeat_in_the_plane_A": [[6.3161, 0.0, 0.0], [0.0, 6.3161, 0.0]], "lower_crystal": {"fills_the_heights_below_A": 3.174, "vectors_A": [[-1.2632, 2.5264, 0.0], [-2.5264, -1.2632, 0.0], [1.8948, -0.6316, 1.9973]], "atoms_A": [["Al", 2.135, -0.365, 6.17]]}, "atoms_between_A": [["Al", 0.234, 0.262, 4.174], ["Al", 4.023, 5.315, 4.175], ["Al", 1.496, 4.052, 4.175], ["Al", 5.286, 2.789, 4.174], ["Al", 2.761, 1.525, 4.174], ["Al", 2.122, 5.942, 6.177], ["Al", 5.912, 4.678, 6.175], ["Al", 3.386, 3.417, 6.177], ["Al", 0.86, 2.152, 6.176], ["Al", 4.65, 0.889, 6.175], ["Al", 5.278, 2.778, 8.178], ["Al", 2.749, 1.52, 8.178], ["Al", 0.222, 0.248, 8.178], ["Al", 4.005, 5.306, 8.18], ["Al", 1.484, 4.041, 8.18], ["Al", 5.891, 4.665, 10.179], ["Al", 4.635, 0.88, 10.182], ["Al", 0.847, 2.127, 10.181], ["Al", 2.104, 5.936, 10.184], ["Al", 3.381, 3.409, 10.184], ["Al", 1.454, 4.022, 12.128], ["Al", 2.751, 1.501, 12.196], ["Al", 4.011, 5.317, 12.193], ["Al", 5.266, 2.741, 12.215], ["Al", 0.185, 0.251, 12.22], ["Al", 2.078, 5.894, 14.087], ["Al", 3.32, 3.426, 14.093], ["Al", 5.893, 4.62, 14.144], ["Al", 0.877, 2.13, 14.211], ["Al", 4.617, 0.896, 14.387], ["Al", 1.481, 4.149, 16.238], ["Al", 2.71, 0.458, 16.473], ["Al", 4.098, 2.887, 16.505], ["Al", 5.254, 5.511, 16.523], ["Si", 0.176, 1.643, 16.61], ["Al", 3.338, 4.816, 18.404], ["Al", 2.093, 2.321, 18.42], ["Al", 0.846, 6.07, 18.432], ["Al", 5.914, 3.567, 18.439], ["Al", 4.609, 1.023, 18.511], ["Al", 3.986, 2.933, 20.439], ["Al", 0.202, 1.654, 20.439], ["Al", 2.709, 0.399, 20.442], ["Al", 1.46, 4.186, 20.441], ["Al", 5.241, 5.439, 20.444], ["Al", 4.605, 1.022, 22.445], ["Al", 2.083, 2.284, 22.447], ["Al", 5.871, 3.543, 22.448], ["Al", 0.812, 6.073, 22.448], ["Al", 3.343, 4.815, 22.448], ["Al", 0.177, 1.647, 24.449], ["Al", 5.23, 5.437, 24.449], ["Al", 3.967, 2.911, 24.449], ["Al", 2.705, 0.386, 24.449], ["Al", 1.441, 4.175, 24.45], ["Al", 2.065, 2.274, 26.451], ["Al", 0.803, 6.065, 26.452], ["Al", 5.856, 3.538, 26.451], ["Al", 4.593, 1.011, 26.451], ["Al", 3.329, 4.801, 26.452]], "upper_crystal": {"fills_the_heights_above_A": 27.452, "vectors_A": [[-2.5264, 1.2632, 0.0], [-1.2632, -2.5264, 0.0], [1.8948, 0.6316, 1.9973]], "atoms_A": [["Al", 4.587, 1.007, 22.459]]}}, "run_times": ["r²SCAN relaxation between two leads, in our DFT code (100 atoms): 14 s on one H200.", "r²SCAN relaxation of a bicrystal and its third vector, in our DFT code, 2 runs (150 atoms): 32 to 114 s each on 32 vCPUs (AMD EPYC).", "r²SCAN relaxation between two leads, in our DFT code, 2 runs (100 to 200 atoms): 30 to 100 s each on 32 vCPUs (AMD EPYC).", "r²SCAN transmission in our DFT code, 3 runs (140 to 280 atoms): 603 to 2,617 s each on 32 vCPUs (AMD EPYC, Intel Xeon).", "PBEsol transmission in our DFT code, 3 runs (140 to 280 atoms): 706 to 1,990 s each on 32 vCPUs (AMD EPYC).", "LAK transmission in our DFT code, 3 runs (140 to 280 atoms): 1,701 to 21,950 s each on 32 vCPUs (AMD EPYC, Intel Xeon).", "r²SCAN relaxation of a bicrystal and its third vector, in our DFT code, 2 runs (75 atoms): 42 to 143 s each on 16 vCPUs (AMD EPYC 9755, Intel Xeon 6975P-C)."]}